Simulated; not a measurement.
{"formula": "Sr3Ce2PuN6", "space_group": "C2/m", "property": "electric field gradients and quadrupole couplings", "method": {"name": "r²SCAN", "program": "dft", "known_error": "In our tests on 74 crystals, none a known magnet or with a U, 83 quadrupole couplings lay typically 10% from the measured ones, but small ones can be far off, and in four salts with nearly degenerate d orbitals Fe's Mössbauer splittings were mostly 1.6 to 3 times too large."}, "notes": ["The gradients are for atoms at rest. Vzz is the tensor's principal value of largest size. A coupling is the size of eQVzz/h, for the isotope's tabulated quadrupole moment Q (Stone, IAEA, INDC(NDS)-0833, 2021). A site's number counts its element's sites in the structure's order.", "Spin–orbit coupling is left out, which can move the gradients at and beside Ce and Pu. In our tests it moved some heavy elements' by next to nothing, and Bi's in Bi₂Se₃ by over half.", "The gradients are those of the magnetic state, whose order, uneven filling of the orbitals or slight distortion can give a site a gradient or an asymmetry that the structure's symmetry forbids. Where it makes a site's atoms differ, the largest is given. An NQR line leaves out the hyperfine field of that order, which would split it.", "The remaining notes are on the crystal's structure and ground state.", "A partly filled 5f shell has several states in r²SCAN, and a calculation can end in one that is up to 0.1 eV per atom above the lowest, with another gap and another ranking of the magnetic orders.", "r²SCAN puts the filled 5f levels of plutonium too high and the empty ones too low, so the real gap may be much wider than r²SCAN's.", "r²SCAN can choose the wrong magnetic order, or give one to a crystal that really has none."], "caution": "The crystal's structure or ground state is in some doubt; see the notes after the results.", "values": {"sites": {"Sr1": {"Vzz_1e21_V_per_m2": -6.65, "asymmetry": 0.37, "isotope": "87Sr", "quadrupole_coupling_size_MHz": 49.0, "highest_NQR_line_MHz": 8.08}, "Sr2": {"Vzz_1e21_V_per_m2": -6.73, "asymmetry": 0.04, "isotope": "87Sr", "quadrupole_coupling_size_MHz": 49.6, "highest_NQR_line_MHz": 8.27}, "Ce": {"Vzz_1e21_V_per_m2": null}, "Pu": {"Vzz_1e21_V_per_m2": null}, "N1": {"Vzz_1e21_V_per_m2": 0.59, "asymmetry": 0.46, "Vzz_axis": "at 46° to its shortest bond (to Pu)", "isotope": "14N", "quadrupole_coupling_size_MHz": 0.29, "highest_NQR_line_MHz": 0.251}, "N2": {"Vzz_1e21_V_per_m2": 0.85, "asymmetry": 0.24, "Vzz_axis": "at 44° to its shortest bond (to Pu)", "isotope": "14N", "quadrupole_coupling_size_MHz": 0.421, "highest_NQR_line_MHz": 0.341}}}, "structure": {"cell": {"a": 6.26, "b": 10.864, "c": 6.328, "beta": 109.08}, "sites": [["Sr", "2a", 0, 0, 0], ["Sr", "4g", 0, 0.3333, 0], ["Ce", "4h", 0, 0.1679, 0.5], ["Pu", "2d", 0, 0.5, 0.5], ["N", "4i", 0.2446, 0, 0.7035], ["N", "8j", 0.2346, 0.3348, 0.7075]], "relaxed_in": "r²SCAN", "starting_structure": "a calculated one from the Alexandria database"}, "ground_state": {"method": "r²SCAN", "program": "dft", "energy_above_hull_meV_per_atom": 7, "magnetic_order": "ferromagnetic", "kind_of_order_is_decided_in_this_method": false}, "notes_on_the_results": {"notes": ["In 10²¹ V/m², Vzz comes out as +18.4 (asymmetry 0.14) at Ce and +38.9 (asymmetry 0.18) at Pu. That isn't given as a value, since the f shell may be partly filled, and this calculation can't be relied on for which of its orbitals are filled.", "By Löwdin's projections, N1's p orbital along the axis of Vzz holds 1.36 electrons, and the two across it 1.36 each on average; N2's p orbital along the axis of Vzz holds 1.35 electrons, and the two across it 1.37 each on average. These counts move charge from anions to cations, so they compare only between sites with like neighbours, and to about 0.03 electron. In our tests an imbalance of under 0.2 electron followed the gradient poorly.", "The remaining notes are on the crystal's structure and ground state.", "The ground state's moments on plutonium are the spins alone, without the orbital moments that spin–orbit coupling brings. The real moments on plutonium, and their order, may be quite different, or they may vanish.", "The magnetic order is undecided, since the lowest states are too close to rank with confidence.", "The gap depends on the order: in r²SCAN and on the same k-points, another state, with opposed spins and no net moment, has a gap that is 0.10 eV wider."]}, "run_times": {"this_property": ["r²SCAN single point with electric field gradients (12 atoms, 192 k-points, spin-polarised): 58 s on 16 vCPUs (Intel Xeon).", "r²SCAN single point (12 atoms, 192 k-points, spin-polarised): 57 s on 16 vCPUs (Intel Xeon).", "Together these used 31 vCPU-minutes."]}}